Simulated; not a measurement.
{"material": "amorphous SiO₂/largely crystalline HfO₂ with an oxide layer of 50% Be and 50% Ra", "family": "dipole layers between amorphous silica and largely crystalline hafnia", "design": {"dopant": "Ra", "codopant": "Be", "share": 50}, "added_cations_1e14_per_cm2": {"Be": 3.63, "Ra": 3.63}, "method": "Learned potentials made this structure. NEP89 quenched the two films, and PET-MAD relaxed them, and then, with every mass set to 25 u, melted the middle of the stack at 5000 K, held it at 3200 K for 4.5 ps, cooled it to 1400 K in 9 ps and then to 100 K, and relaxed it. r²SCAN at 500 eV (PAW, Γ point, dipole correction) then relaxed it for up to 12 steps, towards 0.12 eV/Å. Atoms tagged 0 stayed where the potentials put them, and those tagged 2 moved as one body. The undoped stacks' and crystalline oxides' values were calculated beforehand in the DFT code, with the same PAW files. A threshold shift is the vacuum step of a blank, which is the same stack with a layer of HfO₂, less this stack's.", "check_against_measurements": "This method missed its check: for six elements, differences between mean shifts were 0.32 V off, where 0.25 was allowed and predicting no change gives 0.44. That supports a large change's direction, and not its size. The other quantities are unchecked. No measured shift was compared for Be. No measured shift was compared for Ra.", "limits": "There is no silicon channel, gate metal or fixed charge, and the layer was put at the interface by hand. The potentials have no explicit long-range electrostatics. PET-MAD's energies favour large dipoles more than r²SCAN's do, so it probably exaggerates differences between layers. The slab's free faces can set its gap. The melt's height is fixed by an assumed volume for each oxide, which the added thickness mostly repeats.", "note": "This is one small glass. Its step scatters from glass to glass by 0.6 to 1.2 V, depending on the layer, so only the mean of many is a prediction. A state's shares are as the DFT code divides it among the atoms, and another division would give other shares.", "zero_of_the_shifts": "The blank only adds HfO₂ to HfO₂, which should shift nothing, yet its vacuum step lies 0.26 ± 0.05 V from that of the stack with no layer, for an unknown cause. So the zero of these shifts is unsure by about that much, and those from the blank were mostly more negative than the measured ones.", "threshold_shift_of_all_cells_V": {"mean": -0.628, "standard_error": 0.077, "cells": 128, "mean_from_the_stack_with_no_layer": -0.363}, "r2SCAN": {"vacuum_step_hafnia_less_silica_eV": 0.707, "slab_gap_eV": 3.53, "highest_filled_state_shares": {"Si": 0.0, "O": 0.95, "Hf": 0.05, "Be": 0.0, "Ra": 0.0}, "lowest_empty_state_shares": {"Si": 0.29, "O": 0.67, "Hf": 0.0, "Be": 0.02, "Ra": 0.02}, "threshold_shift_V": -1.955, "largest_force_left_eV_per_angstrom": 0.842, "dopants": {"Be": {"effective_coordination_number": 2.88, "oxygen_bond_angstrom": 1.546, "share_of_its_oxygens_on_Si": 0.56, "share_of_its_oxygens_on_Hf": 0.22}, "Ra": {"effective_coordination_number": 4.85, "oxygen_bond_angstrom": 2.726, "share_of_its_oxygens_on_Si": 0.35, "share_of_its_oxygens_on_Hf": 0.65}}, "Si_O_Si_bridges": 44, "oxygens_on_one_Si": 8, "O_O_bonds": 0}, "structure_from_the_learned_potentials": {"cell_angstrom": [10.5, 10.5, 29.0], "elements": "Si O O O O O O Si O Si O O Si O Si Si O O O O O O O Si O Si Si Si O Si O O Si O Si O O O Si Si O O O O O O Si Si O O O O O O Si Si O O O O O Si Si O O O O Si O Si O Si Hf O O Hf O O Hf Hf Hf O O Hf O O Hf O O O O O O Hf Hf O O Hf O O O O O O O O Hf O O Hf O O Hf Hf O O Hf O O O O O O Hf O Hf O O O Hf O O O Hf Hf Hf Hf O O O O O Hf Hf Be O Ra O Be Be Ra O Ra Be O O O O Ra O", "tags": "1110101010101110100110010101011000111110100101100001110011010011010000012111122211122211212122121112111211122212212212112221211112122121212122221111111111111111", "positions_angstrom": [[8.173, 3.517, 11.804], [2.302, 0.116, 11.123], [2.877, 8.319, 12.155], [4.388, 4.452, 6.289], [4.28, 9.626, 9.969], [7.135, 4.186, 6.222], [0.756, 4.091, 12.245], [8.097, 5.47, 6.597], [6.993, 2.537, 12.355], [2.338, 1.19, 6.033], [6.506, 1.376, 10.017], [5.652, 2.505, 7.666], [5.262, 8.37, 9.683], [7.427, 6.659, 10.008], [10.373, 5.127, 13.18], [0.326, 8.301, 8.658], [8.291, 8.287, 11.905], [5.387, 7.601, 8.266], [7.51, 8.94, 7.2], [7.095, 0.042, 12.362], [4.089, 6.307, 13.268], [2.685, 3.723, 8.001], [7.8, 0.941, 7.79], [0.45, 2.673, 11.436], [9.202, 10.196, 5.644], [6.336, 1.253, 11.614], [0.176, 9.542, 5.976], [4.312, 7.457, 12.255], [9.549, 5.746, 5.896], [3.762, 0.534, 10.586], [0.429, 5.214, 14.708], [5.148, 8.707, 6.004], [6.307, 1.23, 8.438], [0.181, 9.492, 7.59], [1.8, 9.088, 11.219], [2.234, 6.748, 16.231], [9.441, 8.336, 9.555], [4.755, 7.216, 10.702], [7.332, 5.221, 9.304], [5.132, 10.328, 6.261], [9.355, 2.682, 11.104], [1.743, 5.409, 6.061], [5.978, 4.854, 8.503], [0.608, 1.48, 12.508], [0.517, 6.892, 7.868], [3.587, 1.752, 9.552], [1.172, 5.5, 16.246], [0.481, 6.482, 6.294], [0.49, 7.967, 5.508], [2.345, 2.781, 5.575], [3.814, 0.568, 5.716], [6.745, 9.042, 10.0], [1.508, 8.451, 9.761], [10.303, 6.62, 12.61], [2.765, 4.144, 6.431], [6.256, 7.944, 6.936], [7.48, 4.286, 10.588], [5.605, 8.408, 12.792], [8.501, 5.274, 8.172], [4.73, 1.033, 11.82], [6.557, 0.323, 5.598], [7.849, 10.387, 6.529], [7.094, 9.02, 12.918], [0.369, 9.206, 12.043], [1.267, 0.123, 5.404], [1.192, 2.585, 9.969], [5.297, 0.058, 7.886], [2.272, 2.344, 8.746], [1.971, 1.234, 7.617], [5.749, 4.013, 7.112], [7.004, 6.656, 6.317], [8.027, 8.099, 10.25], [9.983, 2.068, 23.161], [7.115, 8.96, 17.935], [7.128, 3.818, 19.842], [0.56, 5.553, 19.498], [9.829, 0.245, 19.688], [3.586, 3.817, 23.588], [2.143, 7.316, 22.066], [4.734, 5.565, 23.154], [3.063, 3.687, 18.244], [7.439, 5.615, 17.899], [7.171, 7.313, 19.903], [9.982, 5.567, 23.17], [5.983, 5.566, 21.569], [6.025, 0.315, 23.535], [0.465, 1.988, 19.496], [1.847, 3.637, 19.943], [8.834, 7.318, 23.597], [4.584, 5.684, 17.746], [8.837, 0.324, 23.596], [4.6, 0.314, 19.572], [8.835, 3.816, 23.592], [4.732, 9.063, 23.16], [0.519, 9.075, 19.44], [0.733, 9.061, 21.585], [10.005, 10.254, 14.224], [8.364, 3.66, 18.063], [9.624, 1.961, 17.9], [0.776, 3.819, 23.534], [9.644, 9.017, 17.803], [4.368, 2.092, 17.785], [2.246, 5.532, 18.505], [3.261, 9.064, 21.772], [10.45, 5.763, 17.339], [4.646, 7.297, 19.739], [3.187, 7.325, 18.31], [8.513, 2.068, 21.772], [0.777, 0.317, 23.534], [7.399, 7.318, 22.063], [9.856, 3.921, 19.428], [3.585, 7.315, 23.587], [9.984, 9.067, 23.172], [5.81, 5.548, 19.403], [8.512, 9.07, 21.785], [3.257, 5.566, 21.771], [8.405, 0.24, 18.134], [0.74, 2.066, 21.579], [4.39, 8.985, 17.792], [7.054, 2.06, 17.916], [0.731, 5.57, 21.583], [3.264, 2.064, 21.778], [6.026, 3.822, 23.535], [5.714, 2.07, 19.458], [3.586, 0.314, 23.591], [5.718, 9.079, 19.435], [1.857, 0.278, 19.876], [4.61, 3.848, 19.628], [1.864, 9.036, 17.905], [7.4, 0.318, 22.068], [1.885, 7.456, 19.944], [8.511, 5.569, 21.782], [6.025, 7.312, 23.53], [8.41, 7.405, 18.3], [7.396, 3.819, 22.063], [3.125, 0.265, 18.059], [4.732, 2.066, 23.167], [7.665, 8.928, 14.382], [5.986, 2.072, 21.584], [8.736, 3.724, 16.061], [0.776, 7.318, 23.544], [5.986, 9.062, 21.578], [2.148, 3.815, 22.062], [2.149, 0.314, 22.064], [0.053, 0.112, 12.878], [7.12, 0.301, 19.854], [5.488, 6.1, 15.386], [6.25, 3.728, 14.929], [8.668, 10.018, 14.975], [9.866, 7.994, 12.315], [1.801, 8.912, 15.072], [8.228, 0.398, 16.102], [0.401, 2.164, 15.558], [7.677, 3.77, 15.077], [1.812, 1.986, 17.98], [9.861, 7.225, 19.645], [3.03, 0.354, 16.042], [2.043, 4.124, 16.401], [5.612, 1.273, 15.55], [8.811, 4.394, 13.073]]}, "structure_after_r2SCAN": {"cell_angstrom": [10.5, 10.5, 29.0], "elements": "Si O O O O O O Si O Si O O Si O Si Si O O O O O O O Si O Si Si Si O Si O O Si O Si O O O Si Si O O O O O O Si Si O O O O O O Si Si O O O O O Si Si O O O O Si O Si O Si Hf O O Hf O O Hf Hf Hf O O Hf O O Hf O O O O O O Hf Hf O O Hf O O O O O O O O Hf O O Hf O O Hf Hf O O Hf O O O O O O Hf O Hf O O O Hf O O O Hf Hf Hf Hf O O O O O Hf Hf Be O Ra O Be Be Ra O Ra Be O O O O Ra O", "tags": "1110101010101110100110010101011000111110100101100001110011010011010000012111122211122211212122121112111211122212212212112221211112122121212122221111111111111111", "positions_angstrom": [[8.164, 3.493, 11.742], [2.329, 0.102, 11.102], [2.826, 8.234, 12.041], [4.388, 4.452, 6.289], [4.316, 9.608, 9.964], [7.135, 4.186, 6.222], [0.721, 3.965, 12.239], [8.097, 5.47, 6.597], [7.002, 2.518, 12.318], [2.338, 1.19, 6.033], [6.514, 1.314, 10.014], [5.652, 2.505, 7.666], [5.278, 8.328, 9.709], [7.465, 6.613, 10.045], [10.345, 5.046, 13.181], [0.326, 8.301, 8.658], [8.254, 8.232, 11.931], [5.387, 7.601, 8.266], [7.51, 8.94, 7.2], [7.109, 0.014, 12.4], [4.079, 6.374, 13.318], [2.685, 3.723, 8.001], [7.8, 0.941, 7.79], [0.381, 2.553, 11.442], [9.202, 10.196, 5.644], [6.351, 1.221, 11.628], [0.176, 9.542, 5.976], [4.27, 7.432, 12.19], [9.549, 5.746, 5.896], [3.788, 0.522, 10.575], [0.353, 4.924, 14.708], [5.148, 8.707, 6.004], [6.307, 1.23, 8.438], [0.181, 9.492, 7.59], [1.826, 9.063, 11.093], [2.294, 6.017, 16.245], [9.448, 8.308, 9.531], [4.73, 7.119, 10.646], [7.33, 5.21, 9.307], [5.132, 10.328, 6.261], [9.321, 2.654, 11.003], [1.743, 5.409, 6.061], [5.978, 4.854, 8.503], [0.359, 1.276, 12.471], [0.517, 6.892, 7.868], [3.603, 1.733, 9.521], [1.096, 4.886, 16.243], [0.481, 6.482, 6.294], [0.49, 7.967, 5.508], [2.345, 2.781, 5.575], [3.814, 0.568, 5.716], [6.776, 8.982, 9.986], [1.622, 8.476, 9.596], [10.34, 6.614, 12.784], [2.765, 4.144, 6.431], [6.256, 7.944, 6.936], [7.434, 4.198, 10.51], [5.459, 8.532, 12.561], [8.501, 5.274, 8.172], [4.743, 1.022, 11.808], [6.557, 0.323, 5.598], [7.849, 10.387, 6.529], [6.988, 8.942, 12.83], [0.365, 9.106, 11.762], [1.267, 0.123, 5.404], [1.196, 2.501, 9.982], [5.297, 0.058, 7.886], [2.272, 2.344, 8.746], [1.971, 1.234, 7.617], [5.749, 4.013, 7.112], [7.004, 6.656, 6.317], [8.069, 8.055, 10.292], [9.978, 1.248, 23.096], [7.169, 8.134, 17.845], [7.127, 2.988, 19.779], [0.541, 4.805, 19.468], [9.849, -0.55, 19.648], [3.581, 2.997, 23.522], [2.138, 6.496, 22.001], [4.729, 4.745, 23.089], [3.083, 2.958, 18.171], [7.422, 4.809, 17.836], [7.176, 6.498, 19.831], [9.977, 4.747, 23.104], [5.978, 4.746, 21.504], [6.02, -0.505, 23.47], [0.527, 1.191, 19.434], [1.869, 2.828, 19.872], [8.829, 6.499, 23.531], [4.534, 4.758, 17.682], [8.832, -0.496, 23.53], [4.623, -0.522, 19.444], [8.83, 2.996, 23.526], [4.727, 8.243, 23.094], [0.543, 8.293, 19.387], [0.728, 8.241, 21.519], [9.826, 9.328, 13.796], [8.366, 2.838, 18.06], [9.634, 1.195, 17.932], [0.772, 2.999, 23.469], [9.676, 8.208, 17.794], [4.382, 1.335, 17.732], [2.206, 4.758, 18.469], [3.256, 8.244, 21.707], [10.384, 5.227, 17.344], [4.657, 6.461, 19.629], [3.156, 6.548, 18.229], [8.508, 1.249, 21.707], [0.772, -0.502, 23.469], [7.394, 6.498, 21.997], [9.867, 3.188, 19.363], [3.58, 6.496, 23.521], [9.979, 8.247, 23.106], [5.801, 4.726, 19.323], [8.507, 8.25, 21.72], [3.252, 4.746, 21.705], [8.461, -0.568, 18.102], [0.735, 1.246, 21.513], [4.435, 8.13, 17.684], [7.066, 1.221, 17.846], [0.726, 4.75, 21.517], [3.259, 1.245, 21.712], [6.021, 3.002, 23.469], [5.706, 1.25, 19.381], [3.581, -0.506, 23.525], [5.755, 8.237, 19.333], [1.875, -0.508, 19.817], [4.601, 3.034, 19.602], [1.89, 8.281, 17.833], [7.395, -0.501, 22.002], [1.895, 6.682, 19.877], [8.506, 4.749, 21.716], [6.02, 6.492, 23.465], [8.482, 6.57, 18.258], [7.392, 2.999, 21.997], [3.157, -0.523, 17.942], [4.727, 1.246, 23.101], [7.318, 8.647, 14.348], [5.981, 1.252, 21.519], [8.79, 2.99, 16.052], [0.771, 6.498, 23.479], [5.981, 8.242, 21.512], [2.143, 2.995, 21.996], [2.144, -0.505, 21.998], [-0.065, -0.186, 12.674], [7.127, -0.529, 19.788], [5.471, 5.647, 15.426], [6.187, 3.2, 15.027], [8.631, 9.36, 14.86], [9.865, 8.116, 12.716], [1.906, 8.099, 14.897], [8.56, -0.293, 16.066], [0.383, 1.347, 15.582], [7.567, 3.186, 15.326], [1.841, 1.182, 17.887], [9.848, 6.462, 19.687], [3.137, -0.428, 15.935], [1.798, 3.419, 16.38], [5.657, 0.612, 15.513], [8.786, 4.442, 12.914]]}, "run_times": ["melt and quench of 2 cells with the learned potential PET-MAD, 64 runs (160 atoms): 2,158 to 6,108 s each on 4 vCPUs (AMD EPYC, Intel Xeon).", "r²SCAN relaxation, 128 runs (160 atoms): 242 to 1,417 s each on 16 vCPUs (AMD EPYC, Intel Xeon).", "HSE06 single point, 4 runs (160 atoms): 644 to 973 s each on 16 vCPUs (AMD EPYC, Intel Xeon)."]}